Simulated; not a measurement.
{"formula": "Li2GeSiSe4", "space_group": "Pmn2_1", "property": "refractive index and optical absorption", "method": {"name": "r²SCAN by independent particles, moved to HSE06's gap, without excitons, local fields, phonons or spin–orbit coupling", "program": "dft", "known_error": "In our tests on 54 crystals with direct gaps over 1.2 eV, it missed the refractive index measured below the gap by 3% on average, while Abbe numbers were about a quarter too high, and absorption near the edge was often only half the measured."}, "notes": ["The onsets share the error of HSE06's gap. In our tests on 150 semiconductors to which it gave 1 to 4 eV, HSE06 missed the measured gap by 0.3 eV on average, and was up to about 1 eV too narrow in ionic ones.", "Coordinates of k are in the reciprocal axes of the conventional cell.", "The remaining notes are on the crystal's structure and ground state.", "The gap in r²SCAN is typically 20 to 30% too narrow, by our tests."], "values": {"refractive_index_at_long_wavelengths": 2.66, "electronic_permittivity": 7.09, "refractive_index_at_589_nm": 3.23, "refractive_index_at_589_nm_by_polarisation": {"along a": 4.15, "along b": 2.55, "along c": 2.74}, "birefringence_at_long_wavelengths": 0.687, "birefringence_at_589_nm": 1.599, "abbe_number": null, "onset_of_direct_absorption_at_1_per_μm_eV": 2.34, "onset_above_band_gap_eV": 0.36, "onset_of_direct_absorption_at_10_per_μm_eV": 2.41, "direct_absorption_at_589_nm_per_μm": 0, "efficiency_of_an_ideal_solar_cell_0.5_μm_thick_by_direct_absorption_percent": 12.7}, "structure": {"cell": {"a": 9.238, "b": 6.711, "c": 6.146}, "sites": [["Li", "4b", 0.2482, 0.1851, 0], ["Ge", "2a", 0, 0.707, 0.01], ["Si", "2a", 0, 0.3413, 0.4832], ["Se", "2a", 0, 0.343, 0.1063], ["Se", "2a", 0, 0.6684, 0.5948], ["Se", "4b", 0.2079, 0.1912, 0.5854]], "relaxed_in": "r²SCAN", "starting_structure": "a calculated one from the Alexandria database"}, "ground_state": {"method": "r²SCAN", "program": "dft", "energy_above_hull_meV_per_atom": 33, "magnetic_order": "none"}, "notes_on_the_results": {"notes": ["Every transition is moved up by 0.38 eV, which makes the least direct gap 2.34 eV, as in HSE06. The band gap in HSE06 is 1.98 eV, and without phonons nothing is absorbed between the two.", "The transition across r²SCAN's least direct gap, at the zone-boundary point k = (0.5, 0.5, 0.5), is allowed: its Kane energy 2|p|²/m is 3.34 eV, as a mean over polarisations (9.4 along a, 0.28 along b and 0.35 along c). Several states lie at each end, and the Kane energy is summed over those at one end.", "Some polarisation reaches 1 per μm at 2.34 eV, and at 2.43 eV all of them do, a spread of 0.09 eV. By axis, it is first reached at 2.34 eV along a, 2.41 eV along b and 2.43 eV along c.", "Up to 9 eV, the mean ε₂, smoothed by 0.1 eV, has peaks of 11 at 2.6 eV and 7.8 at 6.6 eV.", "The mean index rises by 0.8871 from 656 to 486 nm, for an Abbe number of 2.5, which doesn't count, since the crystal absorbs at or near those wavelengths.", "Sunlight (AM1.5G) offers 15.1 mA/cm² above the band gap of 1.98 eV, of which a film 500 nm thick on a mirror, with no reflection at its front, absorbs 8.3 by direct transitions. With only the radiative loss of a perfect absorber with that gap, a film's efficiency would be 12.7%. With so indirect a gap a real film also absorbs with a phonon's help, as silicon does, and could be far more efficient."]}, "run_times": {"this_property": ["HSE06 single point with band energies (16 atoms, 24 k-points, bands at 5 k-points): 51 s on 16 vCPUs (Intel Xeon).", "r²SCAN single point with independent-particle optics (16 atoms, 54 k-points, 159 bands, k·p interpolation between the k-points): 2.7 min on 4 vCPUs (Intel Xeon).", "r²SCAN single point with independent-particle optics (16 atoms, 54 k-points, 1 k-point for the optics, 28 empty bands): 70 s on 4 vCPUs (Intel Xeon).", "Together these used 29 vCPU-minutes."]}}